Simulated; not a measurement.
{"formula": "Cu2HgGeSe2S2", "space_group": "C2", "property": "surface energy and work function", "of": {"face": "(1 1 0)", "terminations": ["Hg, with Se at 0.69 Å beneath it as cut", "S, with Cu at 0.58 Å beneath it as cut"]}, "method": {"name": "r²SCAN on a slab", "program": "dft", "known_error": "In our r²SCAN tests, work functions were 0.2 eV too low on average and up to 0.7 (37 faces of 16 crystals), and five elements' mean surface energies within 21% of measurement; compounds' are untested."}, "notes": ["The surface stress is rough: in our test on one face of a metal, it went from 0.8 to 1.9 N/m with the mesh and the thickness.", "The cut breaks 5.8 Hg–S (2.60 Å), 2.9 Cu–S (2.27 Å) and 2.9 Cu–Se (2.44 Å) bonds per nm², for the two new faces together.", "The slab's two sides differ, so its energy and stress are their means, and any pair of numbers is in the order of the terminations.", "The slab is bare and stoichiometric. A learned potential (PET-OMat) chose its cut and starting positions, from which r²SCAN relaxed it, with its middle held. A reconstruction may have been missed, and no other thickness was tried.", "The values leave out spin–orbit coupling.", "The remaining notes are on the crystal's structure and ground state.", "The ground state's two gaps alone don't show whether spin–orbit coupling has inverted the bands.", "r²SCAN puts Cu's and Ag's filled d levels too high, so such a compound's gap is typically 0.6 to 1.1 eV too narrow, and can close."], "caution": "Some of these results are doubtful; see the notes after them.", "values": {"mean_surface_energy_J_per_m2": 0.51, "work_function_eV": [5.39, 6.08], "mean_tensile_surface_stress_averaged_over_directions_N_per_m": 0.8, "outer_atoms_move_out_from_slab_middle_A": [{"Hg": 0.11}, {"S": -0.16}]}, "structure": {"cell": {"a": 12.11, "b": 5.64, "c": 5.656, "beta": 117.1}, "sites": [["Cu", "4c", 0.2505, 0, 0.2803], ["Hg", "2a", 0, 0.5024, 0], ["Ge", "2b", 0, 0.0176, 0.5], ["Se", "4c", 0.1398, 0.7805, 0.8652], ["S", "4c", 0.1323, 0.234, 0.4036]], "relaxed_in": "r²SCAN", "starting_structure": "a calculated one from the Open Quantum Materials Database", "slab": {"atoms": 24, "thickness_A": 15.0, "surface_cell": {"a": 5.66, "b": 6.68, "gamma": 114.4}}}, "ground_state": {"method": "r²SCAN", "program": "dft", "energy_above_hull_meV_per_atom": 19, "magnetic_order": "none"}, "notes_on_the_results": {"notes": ["Relaxing moves Hg atoms by up to 2.1 Å, so the values are of a face that has rearranged, and may no longer end as it was cut.", "Another cut of this face gives 0.41 J/m², as the mean of its two sides."]}, "run_times": {"this_property": ["The learned potential PET-OMat, first guess at the structure, which DFT may not use (8 atoms): 11 s on 4 vCPUs (AMD EPYC).", "The learned potential PET-OMat, screening and relaxations of candidate slabs, 3 runs (at most 112 atoms): from 50 s (1 face) to 5.6 min (15 faces) on 16 vCPUs, summing to 7.5 min.", "r²SCAN relaxation in a fixed cell, 6 runs (cell with vacuum): from 1.7 min (48 atoms, 24 k-points, 7 steps) to 4.7 min (48 atoms, 24 k-points, 5 steps) on 16 vCPUs, summing to 19 min.", "r²SCAN single point, 12 runs: from 50 s (24 atoms, 90 k-points, cell with vacuum) to 6.2 min (48 atoms, 54 k-points, cell with vacuum) on 16 vCPUs, summing to 29 min.", "r²SCAN single point with band energies, 4 runs (cell with vacuum): from 47 s (24 atoms, 100 k-points, bands at 28 k-points) to 2.0 min (48 atoms, 54 k-points, bands at 17 k-points) on 16 vCPUs (AMD EPYC), summing to 6.6 min.", "Together these used 17 vCPU-hours.", "These runs were for 6 cuts of its faces together."]}}